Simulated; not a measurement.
{"formula": "LaAu7Ga5", "space_group": "Imm2", "property": "electric field gradients and quadrupole couplings", "method": {"name": "r²SCAN", "program": "dft", "known_error": "These runs use's own PAW data, which differ from the ground state's."}, "notes": ["The gradients are for atoms at rest. Vzz is the tensor's principal value of largest size. A coupling is the size of eQVzz/h, for the isotope's tabulated quadrupole moment Q (Stone, IAEA, INDC(NDS)-0833, 2021). A site's number counts its element's sites in the structure's order.", "Spin–orbit coupling is left out, which can move the gradients at and beside Au. In our tests it moved some heavy elements' by next to nothing, and Bi's in Bi₂Se₃ by over half."], "caution": "Some of these results are doubtful; see the notes after them.", "values": {"sites": {"La": {"Vzz_1e21_V_per_m2": 3.96, "asymmetry": 0.3, "isotope": "139La", "quadrupole_coupling_size_MHz": 19.7, "highest_NQR_line_MHz": 4.19}, "Au1": {"Vzz_1e21_V_per_m2": 9.07, "asymmetry": 0.81, "Vzz_axis": "along c (along its bonds to Au and La)", "isotope": "197Au", "quadrupole_coupling_size_MHz": 120, "highest_NQR_line_MHz": 66.2}, "Au2": {"Vzz_1e21_V_per_m2": 7.25, "asymmetry": 0.94, "Vzz_axis": "along c (along its bonds to Au and La)", "isotope": "197Au", "quadrupole_coupling_size_MHz": 96.0, "highest_NQR_line_MHz": 54.6}, "Au3": {"Vzz_1e21_V_per_m2": 2.6, "asymmetry": 0.4, "Vzz_axis": "along a", "isotope": "197Au", "quadrupole_coupling_size_MHz": 34.4, "highest_NQR_line_MHz": 17.7}, "Au4": {"Vzz_1e21_V_per_m2": -9.75, "asymmetry": 0.76, "Vzz_axis": "at 32° to its shortest bond (to Ga)", "isotope": "197Au", "quadrupole_coupling_size_MHz": 129, "highest_NQR_line_MHz": 70.5}, "Au5": {"Vzz_1e21_V_per_m2": -5.73, "asymmetry": 0.86, "Vzz_axis": "towards a neighbouring Au", "isotope": "197Au", "quadrupole_coupling_size_MHz": 75.8, "highest_NQR_line_MHz": 42.4}, "Ga1": {"Vzz_1e21_V_per_m2": -4.39, "asymmetry": 0.16, "isotope": "69Ga", "quadrupole_coupling_size_MHz": 18.2, "highest_NQR_line_MHz": 9.12}, "Ga2": {"Vzz_1e21_V_per_m2": -3.01, "asymmetry": 0.55, "isotope": "69Ga", "quadrupole_coupling_size_MHz": 12.5, "highest_NQR_line_MHz": 6.53}}}, "structure": {"cell": {"a": 5.52, "b": 9.45, "c": 9.101}, "sites": [["La", "2a", 0, 0, 0], ["Au", "2a", 0, 0, 0.3282], ["Au", "2a", 0, 0, 0.6606], ["Au", "2b", 0, 0.5, 0.2746], ["Au", "4d", 0, 0.3019, 0.5188], ["Au", "4d", 0, 0.3403, 0.9896], ["Ga", "2b", 0, 0.5, 0.742], ["Ga", "8e", 0.2427, 0.257, 0.2561]], "relaxed_in": "r²SCAN", "starting_structure": "a calculated one from the Alexandria database"}, "ground_state": {"method": "r²SCAN", "program": "dft", "energy_above_hull_meV_per_atom": 93, "magnetic_order": "none"}, "notes_on_the_results": {"notes": ["At Au3, a coarser mesh of k-points changes the gradient by 8%.", "At Au5, a coarser mesh of k-points changes the gradient by 6%.", "By Löwdin's projections in the DFT code, Au1's d orbitals hold 9.63 electrons, and dxy + dx²−y² − (dxz + dyz)/2 − dz² is −0.04, with z along the axis of Vzz; Au2's d orbitals hold 9.69 electrons, and dxy + dx²−y² − (dxz + dyz)/2 − dz² is −0.02, with z along the axis of Vzz; Au4's d orbitals hold 9.62 electrons, and dxy + dx²−y² − (dxz + dyz)/2 − dz² is +0.06, with z along the axis of Vzz. These counts move charge from anions to cations, so they compare only between sites with like neighbours, and to about 0.03 electron. A positive imbalance makes Vzz more positive, but uneven p orbitals, which aren't counted, often outweigh it.", "The gradient at Au1, Au2, Au3, Au4 and Au5 is less sure than the known error says. Those of linear gold(I) were 11 to 38% too small, and those of square-planar gold(III) up to 1.9 mm/s off, most of all where the measured one is near zero.", "At La, Ga1 and Ga2, a coarser mesh of k-points may change the gradient by up to a quarter, or by 0.04 × 10²¹ V/m² where it is small.", "Where the asymmetry is near 1, Vzz's sign and axis say little."]}, "run_times": {"this_property": ["r²SCAN single point with electric field gradients (13 atoms, 768 k-points): 96 s on 4 vCPUs (Intel Xeon).", "r²SCAN single point with electric field gradients on a coarser k-mesh as a check (13 atoms, 360 k-points): 2.2 min on 4 vCPUs (Intel Xeon).", "r²SCAN single point (13 atoms, 360 k-points): 16 s on 16 vCPUs (AMD EPYC).", "Together these used 20 vCPU-minutes."]}}